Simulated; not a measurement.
{"formula": "Ni2SbTe2", "space_group": "P6_3/mmc", "property": "barrier to an atom's migration", "of": {"atom": "Ni", "mechanism": "vacancy", "path": "the easiest"}, "method": {"name": "r²SCAN+rVV10 in a supercell, on paths from nudged elastic bands in the learned potential PET-MAD", "program": "The DFT code, with UPET 0.3.1 and ASE 3.30 for the paths", "known_error": ""}, "notes": ["The barrier is the least energy, above the lowest form of one isolated vacancy, at which the hops that were found join into an endless path. The energy to make the vacancy, its binding to other defects, and zero-point motion are left out.", "The supercell has 90 atoms and repeats every 11.7 Å, with the crystal's lattice held. The vacancy is neutral, since the crystal is a metal.", "The potential's own figures and the size corrections come from structures that the learned potential PET-MAD relaxed and DFT didn't. The potential was trained on r²SCAN.", "Each energy has its own size correction, for the strain between the defect and its periodic copies, which the potential finds in a cell of 270 atoms.", "The search follows a limited number of forms and hops, and can miss a lower path.", "Fixed settings of the search for hops, unless a run says otherwise: BFGS relaxes the defect's forms to 0.015 eV/Å or for 150 steps, whichever comes first. Each hop is first relaxed halfway along, in up to 5 of the roomiest ways past the atoms in between. Only hops that may bear on a barrier, and a few more, get a band, by one of those ways. Another way gets one only if its middle lies below that band's top, so a lower way can be missed. A band starts with 5 to 9 images between its ends, and has springs of 1 eV/Å² and the improved tangent. FIRE moves it to 0.3 eV/Å or for 25 steps, and then, with its top image climbing and looser limits for the others, to 0.04 eV/Å or for 80 steps. A band that passes a resting place is split there. A top image that hasn't settled is then moved on its own, by BFGS. A hop is given up if its ends relax to other places, if over 0.12 eV/Å is left on its top image, or if an atom jumps over 2.2 Å between images. In a larger cell BFGS relaxes each form and saddle to 0.01 eV/Å or for 110 steps, with a saddle kept from moving along its unstable mode, or along its band if none is found. It counts as lost there if its fastest atom's distance to one of its 4 nearest neighbours changes by over 0.3 Å. Any band still running 120 minutes into the search is stopped, and so is any relaxation at 180 minutes.", "Fixed settings of the denser bands in PET-MAD: up to 12 hops that still have no saddle, and may decide the easiest path or the barrier that was asked for, get such bands from two starts, and keep the lower. Those have 7 to 35 images between their ends, whatever number the run has set, and springs of 5 eV/Å². FIRE moves them whole for up to 250 steps, and only then do their top images climb, by BFGS. They are given up 220 minutes into the search, and in this potential the search's other two limits on time are 180 minutes longer than usual.", "Fixed settings of DFT's correction of a hop: it takes up to 10 quasi-Newton steps, which start from the potential's force constants and move no atom over 0.2 Å. They end once the next is predicted to change the energy by under 0.02 eV, or 0.06 after the last that is allowed, and that change is added. A saddle whose first forces reach 0.15 eV/Å (rms) is also tested by a step off it, if any step is left.", "The values leave out spin–orbit coupling."], "structure": {"cell": {"a": 3.889, "c": 15.902}, "sites": [["Ni", "4e", 0, 0, 0.1675], ["Sb", "2c", "1/3", "2/3", 0.25], ["Te", "4f", "1/3", "2/3", 0.5914]], "relaxed_in": "r²SCAN+rVV10", "starting_structure": "a measured one from the Crystallography Open Database"}, "values": {"barrier_eV": 1.72, "path_crosses_the_crystal": "in the ab plane", "hops_calculated_in_DFT": [{"between": "two Ni sites", "length_Å": 5.33, "direction": "along c", "saddle_above_the_lowest_form_eV": 1.51}, {"between": "two Ni sites", "length_Å": 3.89, "direction": "along a", "saddle_above_the_lowest_form_eV": 1.72}, {"between": "two Ni sites", "length_Å": 2.62, "direction": "along c", "saddle_above_the_lowest_form_eV": 1.87}], "neighbours_of_the_moving_atom": {"at_the_limiting_saddle": "2 Te at 2.38 Å and 1 Sb at 2.40 Å", "nearest_other_atom_there": "Ni at 2.90 Å", "nearest_Te_there_had_they_not_moved": "2.00 Å", "nearest_Te_when_it_is_on_its_lattice_site": "3 at 2.55 Å"}, "size_correction_in_the_barrier_eV": -0.03, "by_the_learned_potential_alone": {"barrier_eV": 1.63, "energies_along_the_limiting_hop_without_size_correction_eV": [0.0, 0.21, 1.1, 1.65, 1.24, 1.01, 1.24, 1.66, 1.12, 0.22, 0.0], "limiting_hop_bows_by_Å": 1.6}}, "ground_state": {"method": "r²SCAN+rVV10", "program": "dft", "energy_above_hull_meV_per_atom": 0, "magnetic_order": "none"}, "notes_on_the_results": {"notes": ["For the vacancy, DFT's energy is that of a structure which the potential relaxed and DFT didn't, since DFT's forces on it were already small.", "In the potential, and before any correction for the cell's size, the limiting hop has a resting place on the way, 0.66 eV below the saddle.", "On the potential's vacancy and saddle, r²SCAN+rVV10 found forces of 0.06 eV/Å (rms). Relaxing the saddle in r²SCAN+rVV10 moved atoms by up to 0.09 Å. That took 1 step for the saddle.", "Of 4 candidate hops, the potential has a finished band for each. With no correction for the cell's size, it has the limiting hop's top at 1.66 eV. The lowest hop that this calculation left to the potential is one of 4.69 Å, with its top at 1.99 eV.", "Joining hops into one network in all three directions takes 1.87 eV, by a calculation that rests partly on structures which only the potential relaxed.", "In the supercell the potential has 1.66 eV for the saddle that limits its own easiest path, and on the same structures, with no atom moved, a second potential, PET-OMat, has 1.47 eV."]}, "run_times": {"this_property": ["The learned potential PET-MAD, relaxations and nudged elastic bands for a vacancy's hops, then single points of the smaller cell in PET-OMat (89 atoms, at least 4 paths, minima and saddles relaxed again with 269 atoms): 19 min on 16 vCPUs (AMD EPYC).", "The learned potential PET-MAD, finite-difference Hessian to precondition DFT's steps, 4 runs (89 atoms): 1.8 to 2.0 min each on 4 vCPUs (AMD EPYC), summing to 7.4 min.", "r²SCAN+rVV10 single point, 7 runs (89 atoms, 48 k-points): 1.8 to 12 min each on 16 vCPUs, summing to 41 min.", "Together these used 16 vCPU-hours."]}}